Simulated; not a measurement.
{"formula": "K6AlBi3", "space_group": "P2_1/m", "property": "orbital make-up of the electronic states", "method": {"name": "r²SCAN+rVV10, with Löwdin's projections of the states", "program": "our DFT code", "known_error": "In our tests on 61 crystals, our DFT code and VASP agreed within 0.05 eV on a centre and 1 point on a share nine times in ten, but another choice of orbitals often changes a share by 10 to 60% of itself, and typically moves a centre by 0.1 eV, or by 0.3 for an early metal's d and 0.7 for a metal's p."}, "notes": ["Our DFT code projects the states on free atoms' orbitals, made orthogonal by Löwdin's method, and our own script averages over energy, so counts and shares are approximate.", "A shell's centre is the mean energy of the middle 80% of its filled states, over all its element's atoms, and its marks are the means around their 10% and 90% points. Its count includes its share of the bonds, so a formally empty shell has one too.", "Energies are from the valence-band top, and states are counted down to −17 eV. A shell may have gaps between its marks, so its centre is a mean and needn't be a level. Weight in a distant band can pull a mark far out, and the centre too.", "The shares of the highest filled and the lowest empty state are means over any states that are degenerate with them. Those within 0.3 eV can differ, since a flatter band nearby can outweigh that state.", "These states are calculated without spin–orbit coupling, which would split Bi 6p, and could mix or swap the make-up of the band edges.", "The remaining notes are on the crystal's structure and ground state.", "The ground state's two gaps alone don't show whether spin–orbit coupling has inverted the bands.", "Without spin–orbit coupling, the gap in r²SCAN+rVV10 of a compound of Pb, Bi or Po can be far wider than the real one, as it is in PbTe and Bi₂Te₃.", "With spin–orbit coupling a gap in r²SCAN+rVV10 is usually too narrow, unless the bands are inverted, so it needn't be nearer the real one than the gap without."], "caution": "Some of these results are doubtful; see the notes after them.", "values": {"filled_shells": {"K 3p": {"electrons_per_atom": 6.0, "centre_eV": -15.19, "lower_mark_eV": -15.4, "upper_mark_eV": -15.0}, "Al 3p": {"electrons_per_atom": 2.0, "centre_eV": null, "lower_mark_eV": null, "upper_mark_eV": -1.3}, "Bi 6s": {"electrons_per_atom": 1.7, "centre_eV": -9.98, "lower_mark_eV": -10.3, "upper_mark_eV": -8.3}, "Bi 6p": {"electrons_per_atom": 4.4, "centre_eV": -1.15, "lower_mark_eV": -2.9, "upper_mark_eV": -0.3}}, "shares_within_0.3_eV_of_the_valence_band_top_percent": {"Bi 6p": 90, "the rest": 9}, "shares_within_0.3_eV_of_the_conduction_band_bottom_percent": {"Bi 6p": 19, "Bi 6s": 17, "Al 3p": 2, "the rest": 61}, "shares_of_the_highest_filled_state_percent": {"Bi 6p": 79, "Bi 6s": 1, "the rest": 20}, "shares_of_the_lowest_empty_state_percent": {"Bi 6s": 20, "Bi 6p": 13, "the rest": 66}}, "structure": {"cell": {"a": 10.482, "b": 6.059, "c": 12.157, "beta": 100.6}, "sites": [["K", "2e", 0.0411, 0.25, 0.0789], ["K", "2e", 0.0538, 0.25, 0.4538], ["K", "2e", 0.3661, 0.25, 0.9806], ["K", "2e", 0.3784, 0.25, 0.3268], ["K", "2e", 0.4106, 0.25, 0.6323], ["K", "2e", 0.7468, 0.25, 0.2146], ["Al", "2e", 0.821, 0.25, 0.7194], ["Bi", "2e", 0.0788, 0.25, 0.776], ["Bi", "2e", 0.6682, 0.25, 0.8791], ["Bi", "2e", 0.7106, 0.25, 0.5026]], "relaxed_in": "r²SCAN+rVV10", "starting_structure": "a guess, made by putting other elements into another crystal's structure, and relaxing or resizing it with learned potentials"}, "ground_state": {"method": "r²SCAN+rVV10", "program": "our DFT code", "energy_above_hull_meV_per_atom": 0, "magnetic_order": "none"}, "notes_on_the_results": {"notes": ["Part of Al 3p lies far down, among the s bands, which pull its lower mark down to −9.9 eV, and can pull its centre too, which comes out at −3.20 eV, so neither is given as a value.", "The highest energy at which K 3p holds most of the states is −14.92 eV, and the next band begins 4.50 eV above that.", "The rest of the states lies in shells that aren't named, such as most elements' outer s, or in no orbital, as between the atoms. At the conduction-band bottom it is so large that the named shells are a poor description. Most metals' empty p shells aren't projected on, so their neighbours' counts and shares take in part of that weight."]}, "run_times": {"this_property": ["Our DFT code, r²SCAN+rVV10 single point with density of states (20 atoms, 45 k-points, 270-point k-mesh for the density of states): 1.8 min on 16 vCPUs (Intel Xeon)."]}}